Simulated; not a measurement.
{"formula": "Y2Au2Pb", "space_group": "P4_2/mnm", "property": "optical response and colour of a metal", "method": {"name": "r²SCAN", "program": "dft", "known_error": "In our tests on 21 metals, its reflectance near 633 nm missed the measured one by 4 percentage points in the median, but by 19 to 28 in copper, TiN and AuAl₂, and in an earlier test by 38 in VN."}, "notes": ["The spectrum is that of independent particles, without local fields or spin–orbit coupling. The free electrons' damping isn't calculated, but taken as 0.1 eV. The transitions between bands are smeared by 0.1 eV, and their lifetimes, which would smooth peaks and dips, are left out.", "A reflectance is a flat surface's at normal incidence, and the colour is that of its mirror reflection in daylight. They and ε are means over polarisations. The film is free-standing and has that mean ε, and the sunlight is AM1.5G. The sphere is far smaller than the wavelength, and a value for a range is a mean over photon energy.", "r²SCAN puts the filled d bands of Au too high, so any transitions from them begin too low, in a true metal by some tenths of an eV.", "The lowest plasmon is taken as the first energy at which ε₁ rises through zero with an ε₂ under 2, or under 5 if that zero is sharp. The strongest peak of energy loss can lie far higher. Over 8 eV ε₁ often grazes zero, so the plasmon can be many eV wide, and another zero could have counted. Its energy hasn't been tested against measurement."], "structure": {"cell": {"a": 7.992, "c": 7.488}, "sites": [["Y", "4f", 0.1573, 0.1573, 0], ["Y", "4g", 0.3178, 0.6822, 0], ["Au", "8j", 0.3742, 0.3742, 0.2219], ["Pb", "4d", 0, 0.5, 0.25]], "relaxed_in": "r²SCAN", "starting_structure": "a calculated one from the Materials Cloud three-dimensional crystals database, as copied in the data set Massive Atomic Diversity"}, "values": {"unscreened_plasma_energy_of_free_electrons_eV": 3.09, "least_unscreened_plasma_energy_over_polarisations_eV": 2.7, "polarisation_of_plasmon_and_onset": "along c", "lowest_plasmon_eV": 12.72, "interband_onset_eV": null, "reflectance_percent": {"450 nm": 57, "550 nm": 64, "633 nm": 65, "650 nm": 65}, "permittivity_at_633_nm": {"ε1": -6.5, "ε2": 24}, "interband_ε2": {"0.5 eV": 68, "0.75 eV": 61, "1 eV": 45, "1.25 eV": 36, "1.5 eV": 31, "2 eV": 23, "3 eV": 11, "5 eV": 5.4}, "plasmonic_quality_−ε1/ε2_at_633_nm": 0.27, "colour_CIELAB": {"L*": 84, "a*": -1, "b*": 6, "C*": 6}, "sunlight_absorbed_by_an_opaque_piece_percent": 35, "daylight_through_a_10_nm_film_percent": 21, "width_of_hyperbolic_range_eV": 0.0, "absorption_of_a_small_sphere_in_water_um2_per_um3": {"400 to 700 nm": 18, "700 to 1350 nm": 3.6}, "mean_interband_ε2_from_800_to_2500_nm": 47}, "ground_state": {"method": "r²SCAN", "program": "dft", "energy_above_hull_meV_per_atom": 3, "magnetic_order": "none"}, "notes_on_the_results": {"notes": ["The free electrons' plasma energy is 3.09 eV (2.7 across c and 3.8 along c). The plasmon is given for light polarised along c, where the crystal conducts best. That polarisation's ε₁ first rises through zero at 5.82 eV, but with an ε₂ of 4.8 that is too damped to count as a plasmon. With such a loss a zero counts only if its width is under a fifth of its energy, and this one's width is more than that energy. The lowest zero that is sharp, or has little loss, is the plasmon at 12.72 eV.", "For light polarised along c, the ε₂ of the transitions between bands is already over 1 at 0.3 eV, the lowest energy that is looked at, so no onset is given. A clear window, in which it stays under 1 just above the plasmon, is looked for only where the plasmon lies under 5 eV.", "At 633 nm, by axis, ε is −3.1 + 30i across c and −13 + 12i along c. Depending on the polarisation, it reflects 62% across c and 72% along c, a contrast of 10 points.", "The absorption of a small sphere of it in water has no strong, clear peak between 0.5 and 5 eV, but rises to 86 μm² per μm³ by 5 eV. The sphere's plasmon needs ε₁ near −3.5 and a small ε₂.", "From 0.35 eV to 1.75 eV, ε₁ is negative for one polarisation and positive for another, and that is the widest of several such stretches. But to count as hyperbolic it has to be larger in size than ε₂ in both, and no such range is 0.05 eV wide. Within that stretch it comes nearest at 0.48 eV, where ε is 28 + 47i across c and −81 + 136i along c."]}, "run_times": {"this_property": ["r²SCAN single point with independent-particle optics (20 atoms, 128 k-points, 323 bands, k·p interpolation between the k-points): 5.1 min on 4 vCPUs (AMD EPYC)."]}}